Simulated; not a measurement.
{"formula": "LaRu2P2", "space_group": "I4/mmm", "property": "electric field gradients and quadrupole couplings", "method": {"name": "r²SCAN", "program": "dft", "known_error": "In our tests on 74 crystals, 83 quadrupole couplings of various elements lay typically 10% from the measured ones, and within 25% four times in five, though small ones can be far off."}, "notes": ["The gradients are for atoms at rest. Vzz is the tensor's principal value of largest size. A coupling is the size of eQVzz/h, for the isotope's tabulated quadrupole moment Q (Stone, IAEA, INDC(NDS)-0833, 2021)."], "caution": "Some of these results are doubtful; see the notes after them.", "values": {"sites": {"La": {"Vzz_1e21_V_per_m2": -5.17, "asymmetry": 0.0, "Vzz_axis": "along c", "isotope": "139La", "quadrupole_coupling_size_MHz": 25.7, "highest_NQR_line_MHz": 5.52}, "Ru": {"Vzz_1e21_V_per_m2": 3.54, "asymmetry": 0.0, "isotope": "101Ru", "quadrupole_coupling_size_MHz": 39.4, "highest_NQR_line_MHz": 11.8}, "P": {"Vzz_1e21_V_per_m2": 0.57, "asymmetry": 0.0}}}, "structure": {"cell": {"a": 4.027, "c": 10.959}, "sites": [["La", "2a", 0, 0, 0], ["Ru", "4d", 0, 0.5, 0.25], ["P", "4e", 0, 0, 0.3547]], "relaxed_in": "r²SCAN", "starting_structure": "a calculated one from the Materials Project"}, "ground_state": {"method": "r²SCAN", "program": "dft", "energy_above_hull_meV_per_atom": 0, "magnetic_order": "none"}, "notes_on_the_results": {"notes": ["At Ru and P, a coarser mesh of k-points may change the gradient by up to a quarter, or by 0.04 × 10²¹ V/m² where it is small."]}, "run_times": {"this_property": ["r²SCAN single point with electric field gradients, 2 runs (5 atoms): 15 s (2,048 k-points) and 26 s (4,608 k-points) on 4 vCPUs (Intel Xeon)."]}}